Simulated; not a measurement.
{"formula": "Rb2PrUS4", "space_group": "P2/m", "property": "magnetic ground state among collinear orders", "method": {"name": "r²SCAN+rVV10", "program": "our DFT code", "known_error": "On compounds of Ce, Yb and the actinides in our tests, it told rightly whether a magnet has a net moment or is an antiferromagnet in 29 of 41, and gave moments to 30 of 43 that have no magnetic order. Its competing phases and elements may have used any of our builds. Put on one zero, their energies agreed within 0.13 meV per atom in nine of ten, but about one magnetic run in fifty ended in another state."}, "notes": ["The moments are spins alone, and a site's is that within a sphere whose radius is about 0.4 of its atom's shortest bond.", "The polarisation is averaged over about 0.1 eV.", "Pr is calculated as trivalent, with its 4f electrons held in the core, so their moment and levels are left out. Its PAW file is pslibrary's, regenerated with an added f projector that was set by agreement with VASP.", "A partly filled 5f shell has several states in r²SCAN, and a calculation can end in one that is up to 0.1 eV per atom above the lowest, with another gap and another ranking of the magnetic orders.", "The moments on uranium are the spins alone, without the orbital moment, which opposes the spin and is usually as large or larger. The real moments on uranium, and their order, may be quite different, or they may vanish.", "r²SCAN+rVV10 can give a metal moments that are too large, or that the real one lacks, and can choose the wrong order."], "caution": "Some of these results are doubtful; see the notes after them.", "values": {"magnetic_order_without_4f_moments": "ferromagnetic", "kind_of_order_is_decided_in_this_method": false, "net_moment_without_4f_moments_μB_per_formula_unit": 3.0, "magnetisation_without_4f_moments_T": 0.15, "site_moments_without_4f_moments_μB": {"Pr": 0.03, "U": 2.57}, "spin_polarisation_at_fermi_level_percent_without_4f_moments": 99, "whole_band_gap_of_the_insulating_spin_eV": 2.87, "list_of_orders": [{"order": "parallel spins", "energy_meV_per_magnetic_atom": 0}, {"order": "spins opposed in none of the U–U pairs at 4.20 Å, none at 7.26 Å and all at 8.01 Å", "energy_meV_per_magnetic_atom": 0.5}, {"order": "spins opposed in none of the U–U pairs at 4.20 Å, half at 7.26 Å and all at 8.01 Å", "energy_meV_per_magnetic_atom": 1.4}, {"order": "spins opposed in none of the U–U pairs at 4.20 Å, all at 7.26 Å and all at 8.01 Å", "energy_meV_per_magnetic_atom": 21}, {"order": "spins opposed in all of the U–U pairs at 4.20 Å, all at 7.26 Å and none at 8.01 Å", "energy_meV_per_magnetic_atom": 29}]}, "structure": {"cell": {"a": 7.262, "b": 4.198, "c": 8.005, "beta": 107.68}, "sites": [["Rb", "1a", 0, 0, 0], ["Rb", "1e", 0.5, 0.5, 0], ["Pr", "1f", 0, 0.5, 0.5], ["U", "1g", 0.5, 0, 0.5], ["S", "2m", 0.2383, 0, 0.7014], ["S", "2n", 0.2722, 0.5, 0.3016]], "relaxed_in": "r²SCAN+rVV10", "starting_structure": "a calculated one from the Alexandria database"}, "ground_state": {"method": "r²SCAN+rVV10", "program": "our DFT code", "energy_above_hull_meV_per_atom": 0}, "notes_on_the_results": {"notes": ["By their coarse meshes of k-points, the list's energies can be several meV off.", "The magnetic order is undecided, since the lowest states are too close to rank with confidence. One of them has opposed spins and no net moment, and the values are for another.", "This is the lowest state found from ten collinear starts. The list's distances and energies, per U, are from rougher runs with fewer k-points, on the structure relaxed from parallel spins. With the full k-points, and relaxed only where that promised a gain, the best other state lies 0.5 meV per U higher. The list leaves out further states, from +21 up.", "It is a half-metal, with its gap in the minority spin. r²SCAN puts the filled 5f levels of uranium too high and the empty ones too low, which can close a gap, and then makes its magnetic order and spin polarisation unreliable.", "A further run with spin–orbit coupling gave no result, since in it the electrons did not reach self-consistency.", "The ground state's bands, in r²SCAN+rVV10, touch or overlap only slightly, and that functional can close a real gap."]}}